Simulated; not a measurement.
{"formula": "LaPd3Al2", "space_group": "Cmcm", "property": "Bader charges", "method": {"name": "r²SCAN, with Bader's analysis of the density", "program": "our DFT code", "known_error": "In our tests on over 100 crystals, our DFT code's and VASP's mean charges of an element differed by 0.01 e in the median, and by about 0.3 e at most, in perchlorates, where our DFT code's match a calculation with all the electrons."}, "notes": ["Sites are numbered by element in the order of the structure's list, and are given only where an element's atoms differ by 0.05 e or more.", "A Bader charge is not an oxidation state: in a salt it's usually smaller, and in an alloy it also counts how the atoms share the space.", "Our own script averages the atoms' charges, and gives any maximum of the density on a bond between two like atoms of a non-metal or metalloid to those atoms.", "Electrons between the atoms, as in an electride, count as an atom's unless the density has a maximum there."], "caution": "The crystal's structure or ground state is in some doubt; see the notes after the results.", "values": {"mean_charges_e": {"La": 1.62, "Pd": -1.63, "Al": 1.63}, "charges_of_unlike_sites_e": {"Pd1": -1.47, "Pd2": -1.71}, "mean_basin_volumes_Å3": {"La": 22.6, "Pd": 24.8, "Al": 8.1}}, "structure": {"cell": {"a": 10.104, "b": 8.291, "c": 5.405}, "sites": [["La", "4c", 0, 0.1887, 0.25], ["Pd", "4c", 0, 0.5429, 0.25], ["Pd", "8g", 0.1817, 0.7825, 0.25], ["Al", "8e", 0.2846, 0, 0]], "relaxed_in": "r²SCAN", "starting_structure": "a calculated one from the Alexandria database"}, "ground_state": {"method": "r²SCAN", "program": "our DFT code", "energy_above_hull_meV_per_atom": 10, "magnetic_order": "none"}, "notes_on_the_results": {"notes": ["The remaining notes are on the crystal's structure and ground state.", "The crystal lies 10 meV per atom above another structure of this formula, one from OQMD in space group Pnma."]}, "run_times": {"this_property": ["Our DFT code, r²SCAN single point with Bader charges (12 atoms, 420 k-points): 7 s on 16 vCPUs (AMD EPYC)."]}}